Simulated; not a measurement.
{"formula": "Ti6In2CO", "space_group": "Fm-3m", "property": "Bader charges", "method": {"name": "r²SCAN, with Bader's analysis of the density", "program": "our DFT code", "known_error": "In our tests on over 100 crystals, our DFT code's and VASP's mean charges of an element differed by 0.01 e in the median, and by about 0.3 e at most, in perchlorates, where our DFT code's match a calculation with all the electrons."}, "notes": ["A Bader charge is not an oxidation state: in a salt it's usually smaller, and in an alloy it also counts how the atoms share the space.", "Our own script averages the atoms' charges, and gives any maximum of the density on a bond between two like atoms of a non-metal or metalloid to those atoms.", "Electrons between the atoms, as in an electride, count as an atom's unless the density has a maximum there."], "caution": "The crystal's structure or ground state is in some doubt; see the notes after the results.", "values": {"mean_charges_e": {"Ti": 1.16, "In": -1.52, "C": -2.34, "O": -1.55}, "mean_basin_volumes_Å3": {"Ti": 11.8, "In": 27.6, "C": 14.0, "O": 10.3}}, "structure": {"cell": {"a": 8.44}, "sites": [["Ti", "24e", 0.2495, 0, 0], ["In", "8c", 0.25, 0.25, 0.25], ["C", "4a", 0, 0, 0], ["O", "4b", 0.5, 0.5, 0.5]], "relaxed_in": "r²SCAN", "starting_structure": "a calculated one from the Alexandria database"}, "ground_state": {"method": "r²SCAN", "program": "our DFT code", "energy_above_hull_meV_per_atom": 56, "magnetic_order": "antiferromagnetic"}, "notes_on_the_results": {"notes": ["The remaining notes are on the crystal's structure and ground state.", "DFT often gives a metal weak moments that the real one lacks, so this one's may not be real.", "In its magnetic order, a distortion strains the crystal by up to 2.4% and shifts atoms by up to 0.04 Å, which is averaged out in the structure that is given."]}, "run_times": {"this_property": ["Our DFT code, r²SCAN single point with Bader charges (20 atoms, 432 k-points, spin-polarised): 2.6 min on 16 vCPUs (Intel Xeon)."]}}